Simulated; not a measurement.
{"formula": "Ba2CuGa", "space_group": "Cm", "property": "relaxed structure and formation energy", "method": {"name": "r²SCAN+rVV10", "program": "dft", "known_error": "On layered crystals in our tests, it missed measured formation enthalpies by 0.08 eV per atom and volumes by 1.9% on average. Its competing phases and elements may have used any of our builds. Put on one zero, their energies agreed within 0.13 meV per atom in nine of ten, but about one magnetic run in fifty ended in another state."}, "notes": ["A learned potential took the relaxation's first steps, and DFT finished it. No distortion of lower symmetry was looked for, except any that an order of spins or orbitals brings, so the crystal may be unstable against one.", "In our tests the cohesive energies of 22 transition metals missed by 0.4 eV per atom on average, and a compound carries its elements' errors in proportion.", "The states at the Fermi level are averaged over about 0.1 eV.", "A label such as Ba1 counts that element's sites, in the structure's order.", "The formation energy is relative to bcc Ba, fcc Cu and α-Ga."], "values": {"formation_energy_eV_per_atom": -0.245, "cohesive_energy_eV_per_atom": 3.15, "band_gap_eV": 0.0, "states_at_fermi_level_per_eV_per_atom": 0.6, "unenhanced_sommerfeld_coefficient_mJ_per_K2_per_mol_of_atoms": 1.42, "density_g_per_cm3": 4.54, "volume_Å3_per_atom": 37.32, "magnetic_order": "ferrimagnetic", "kind_of_order_is_decided_in_this_method": false, "net_moment_μB_per_formula_unit": 0.12, "dimensions_of_bonding": 2, "is_polar": true, "nearest_neighbours_Å": {"Cu–Ga": 2.57, "Ba–Cu": 3.33}, "neighbours": {"Ba1": "3 Cu (1 at 3.33 and 2 at 3.36 Å) and 3 Ga (1 at 3.35 and 2 at 3.36 Å)", "Ba2": "3 Cu (1 at 3.33 and 2 at 3.36 Å) and 3 Ga at 3.35 Å", "Cu": "3 Ga (1 at 2.57 and 2 at 2.59 Å) and 6 Ba (2 at 3.33 and 4 at 3.36 Å)", "Ga": "3 Cu (1 at 2.57 and 2 at 2.59 Å) and 6 Ba (4 at 3.35 and 2 at 3.36 Å)"}, "energy_above_hull_meV_per_atom": null}, "structure": {"cell": {"a": 7.695, "b": 4.497, "c": 9.149, "beta": 109.48}, "sites": [["Ba", "2a", 0, 0, 0], ["Ba", "2a", 0.197, 0, 0.4955], ["Cu", "2a", 0.4304, 0, 0.2476], ["Ga", "2a", 0.7641, 0, 0.2481]], "relaxed_in": "r²SCAN+rVV10", "before_relaxation": {"source": "a calculated one from the Alexandria database", "space_group": "R3m", "cell": {"a": 4.584, "c": 25.675}, "sites": [["Ba", "3a", 0, 0, 0], ["Ba", "3a", 0, 0, 0.164], ["Cu", "3a", 0, 0, 0.4154], ["Ga", "3a", 0, 0, 0.7486]]}}, "notes_on_the_results": {"notes": ["The energy above the hull has no value, since the competing phases weren't searched for spins that no one atom holds, which could lower them too. Nor were the elements, so the formation energy may be too low. The crystal's state without spin lies at least 26 meV per atom above the hull, by our list of measured and predicted phases in the same method, and perhaps much more.", "The crystal's relaxation began in space group R3m with 4 atoms in the primitive cell, and didn't keep that symmetry.", "The strongest bonds, judged by their lengths, form layers, and the shortest contact between those is Ba–Ba at 4.96 Å.", "The magnetic order is undecided, since the lowest states are too close to rank with confidence. The spin density's absolute value adds up to 0.71 μB per formula unit, and the moments within atomic spheres, without their signs, to 0.06. Before it's relaxed, this state lies 6.6 meV per atom below the one without spin. DFT often gives a metal weak moments that the real one lacks, so this one's may not be real.", "The lowest antiferromagnetic state lies 0.4 meV per atom above this one, with the full k-points and before either is relaxed."]}, "run_times": {"relaxation_and_ground_state": ["The learned potential PET-MAD, first guess at the structure, which DFT may not use (4 atoms): 10 s on 4 vCPUs (Intel Xeon).", "r²SCAN+rVV10 single point, 21 runs: from 9 s (4 atoms, 256 k-points, light settings) to 92 s (8 atoms, 64 k-points, spin-polarised, light settings) on 4 vCPUs, summing to 16 min.", "r²SCAN+rVV10 single point, 2 runs (8 atoms, 968 k-points, spin-polarised): 3.7 to 5.3 min each on 16 vCPUs (Intel Xeon).", "r²SCAN+rVV10 relaxation (4 atoms, 256 k-points, 5 steps): 21 s on 4 vCPUs (AMD EPYC).", "r²SCAN+rVV10 relaxation, 2 runs: 21 s (4 atoms, 1,350 k-points, 5 steps) and 11 min (8 atoms, 968 k-points, spin-polarised, 7 steps) on 16 vCPUs (Intel Xeon).", "r²SCAN+rVV10 single point (8 atoms, 968 k-points, spin-polarised): 30 min on 16 vCPUs (Intel Xeon).", "r²SCAN+rVV10 single point, out of memory (8 atoms, 968 k-points, spin-polarised): 25 s on 32 vCPUs (Intel Xeon).", "r²SCAN+rVV10 single point with band energies (8 atoms, 968 k-points, bands at 225 k-points, spin-polarised): 6.7 min on 16 vCPUs (Intel Xeon).", "Together these used 17 vCPU-hours."]}}